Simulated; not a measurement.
{"formula": "AgPS", "space_group": "Pnma", "property": "refractive index and optical absorption", "method": {"name": "r²SCAN by independent particles, moved to HSE06's gap, without excitons, local fields, phonons or spin–orbit coupling", "program": "dft", "known_error": "In our tests on 54 crystals with direct gaps over 1.2 eV, it missed the refractive index measured below the gap by 3% on average, while Abbe numbers were about a quarter too high, and absorption near the edge was often only half the measured."}, "notes": ["The onsets share the error of HSE06's gap. In our tests on 80 compounds of Cu or Ag, HSE06 missed the measured gap by 0.35 eV on average, and was usually too narrow.", "The remaining notes are on the crystal's structure and ground state.", "r²SCAN puts Cu's and Ag's filled d levels too high, so such a compound's gap is typically 0.6 to 1.1 eV too narrow, and can close."], "caution": "Some of these results are doubtful; see the notes after them.", "structure": {"cell": {"a": 11.992, "b": 3.542, "c": 5.877}, "sites": [["Ag", "4c", 0.1468, 0.25, 0.0913], ["P", "4c", 0.0013, 0.25, 0.3738], ["S", "4c", 0.3428, 0.25, 0.2666]], "relaxed_in": "r²SCAN", "starting_structure": "a calculated one from the Alexandria database"}, "values": {"refractive_index_at_long_wavelengths": 2.9, "electronic_permittivity": 8.43, "refractive_index_at_589_nm": 3.16, "refractive_index_at_589_nm_by_polarisation": {"along a": 3.43, "along b": 2.78, "along c": 3.22}, "birefringence_at_long_wavelengths": 0.141, "birefringence_at_589_nm": 0.651, "abbe_number": null, "onset_of_direct_absorption_at_1_per_μm_eV": 1.15, "onset_above_band_gap_eV": 0.27, "onset_of_direct_absorption_at_10_per_μm_eV": 2.6, "direct_absorption_at_589_nm_per_μm": 2.8, "efficiency_of_an_ideal_solar_cell_0.5_μm_thick_by_direct_absorption_percent": 22.1}, "ground_state": {"method": "r²SCAN", "program": "dft", "energy_above_hull_meV_per_atom": 35, "magnetic_order": "none"}, "notes_on_the_results": {"notes": ["Every transition is moved up by 0.56 eV, which makes the least direct gap 1.05 eV, as in HSE06. The band gap in HSE06 is 0.89 eV, and without phonons nothing is absorbed between the two.", "The transition across r²SCAN's least direct gap, at Γ, is forbidden or nearly so: its Kane energy 2|p|²/m is under 0.01 eV. The first transition at that point whose mean Kane energy is 1 eV or more lies 1.20 eV higher.", "Some polarisation reaches 1 per μm at 1.13 eV, and at 1.90 eV all of them do, a spread of 0.77 eV. By axis, it is first reached at 1.90 eV along a, 1.13 eV along b and 1.84 eV along c.", "Up to 8 eV, the mean ε₂, smoothed, has peaks of 1.9 at 1.5 eV and 10 at 4.6 eV.", "Light of 589 nm lies above the direct gap, so the index there is the real part of a complex one, which we haven't tested and which can change fast with the wavelength. The mean index rises by 0.3627 from 656 to 486 nm, for an Abbe number of 6.0, which doesn't count, since the crystal absorbs at or near those wavelengths.", "Sunlight (AM1.5G) offers 52.1 mA/cm² above the band gap of 0.89 eV, of which a film 500 nm thick on a mirror, with no reflection at its front, absorbs 40.4 by direct transitions. With only the radiative loss of a perfect absorber with that gap, a film's efficiency would be 22.1%. That is as uncertain as the absorption near the edge.", "The shift exceeds the gap that it corrects, so the strength of the absorption near the edge is uncertain."]}, "run_times": {"this_property": ["HSE06 single point with band energies (12 atoms, 64 k-points, bands at 1 k-point): 54 s on 16 vCPUs (AMD EPYC).", "HSE06 single point (12 atoms, 64 k-points): 50 s on 16 vCPUs (AMD EPYC).", "r²SCAN single point with independent-particle optics, 2 runs (12 atoms, 150 k-points): 18 s (1 k-point for the optics, 16 empty bands) and 5.9 min (48 empty bands) on 4 vCPUs (AMD EPYC).", "Together these used 53 vCPU-minutes."]}}